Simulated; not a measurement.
{"series": "interstitial O in a stack of Al₂O₃ on In-terminated InP(001), by its depth at interface 2, the lower cation-terminated (001) face of InP under Al₂O₃", "what_changes": "its depth, and with it the local bonds and strain, and the potential of any built-in field, which in a glass is an accident of this small cell", "about": "These values are gathered from the members' own records, and the series may have further members that aren't given here. A pair of members is compared in the methods that have both. The methods disagree on it if two put it in opposite orders, each by more than any stated margin, and it's otherwise too close to tell if one is within that margin. Signs are counted likewise. A percentage is null where the mean size is within the margin. Agreement between methods doesn't show that they're right.", "quantities": [{"quantity": "the formation energy of charge 0, in eV, with atoms exchanged with their elements", "methods_and_checks": ["Plane-wave PAW DFT, with waves that fade out about a cutoff of 510 eV and end at 561, the one k-point (¼, ¼, ¼) and 0.01 eV of Gaussian smearing. The meta-GGA r²SCAN and the screened hybrid HSE06 each relaxed all the atoms, at a fixed lattice. Each cell is a periodic stack of 200 to 350 atoms or so, and a charge's images are corrected for in a model of layered dielectrics. Each charge has the lowest form that a search found near that site with the charge kept at the defect. Where a level lies outside the stack's gap, one of its charges is only metastable, and may lie several eV over a form that gives its carrier to the bands. A layer's band edges are calculated apart, in the same functional on a k-mesh, and lined up by the potential at its inner atoms. They are the bulk material's, and lack a thin layer's confinement, though a monolayer's are those of the lone sheet. A crystal's have r²SCAN's shift from spin–orbit coupling, which nothing else has, and a glass's lie in the tails of its bands. Against 10 measured levels of dangling bonds at Si and SiC under SiO₂, HSE06 was 0.58 eV off on average (28% of the gap). That failed our check, as it did no better between like cases than predicting no change. On Si its +1/0 levels were on average 0.31 eV too low (28%), and its 0/−1 levels 0.13 eV too high (12%). On SiC those of a C adatom over a second-layer C, which may not be the measured centre, were 2.01 eV too high (62%). Against 46 measured levels of main-group defects in bulk crystals, placed in the middle of such stacks' channels, HSE06 gave a value for 43, and was 0.13 eV off on average (7% of the gap). That missed our marks, but beat predicting no change between like cases. Against 24 measured levels of transition metals placed likewise, HSE06 was 0.18 eV off on average (13% of the gap). That passed our check. Against 9 measured levels in insulators, which are less surely assigned, HSE06 gave a value for 7, and was 0.54 eV off on average (8% of the insulator's calculated gap), mostly too low. That missed our marks, but beat predicting no change between like cases. Against 36 measured valence offsets at insulators, HSE06 was 0.73 eV off on average (36% of their size), mostly too low. That missed our marks, but beat predicting no change between like cases. HSE06's isotropic hyperfine couplings were a median of 22% from 9 measured ones. That missed our marks, but beat predicting no change between like cases. On Al₂O₃ on In-terminated InP(001): The disorder of so small a cell leaves a built-in field of about 0.5 V/nm in the film, in HSE06, which shifts its levels with depth."], "members": [{"member": "5.8 Å into the amorphous Al₂O₃ from interface 1, the upper cation-terminated (001) face of InP under Al₂O₃ (started beside O255)", "note": "Its own record counts from the other face of InP, whose edge differs by -0.17 eV in HSE06. In HSE06's charge −2 the stack has rebonded well beyond the defect, and an atom over 5 Å away has moved by over 1 Å. Its energy and levels include that rearrangement. A cell of twice the area moves HSE06's energy of charge −2 by +0.26 eV, so the values aren't converged to better than that.", "HSE06": 1.04, "HISS": 1.0, "r²SCAN": 0.95}, {"member": "0.4 Å into the InP from interface 2, the lower cation-terminated (001) face of InP under Al₂O₃ (started beside O124)", "note": "In HSE06 these atoms have left their sites in the clean stack, by up to 2.2 Å: in charge +2, +1 and 0, P10. The energies and levels of such a charge include that rearrangement. In HSE06's charge +2, +1 and 0 the added atom has pushed one of the stack's own over 2 Å away. The place given is the added atom's, and the trap may lie several Å from it. In HSE06's charge +2, +1 and 0 the atoms that have moved or rebonded reach nearly or right across the cell, so that form may need its own periodic images. ", "r²SCAN": -1.8}, {"member": "0.9 Å into the InP from interface 2, the lower cation-terminated (001) face of InP under Al₂O₃ (started beside O128)", "note": "In a cell of twice the area, charge −2 didn't stay at the defect or gave no result, so it may be bound only by the small cell."}, {"member": "1.0 Å into the InP from interface 2, the lower cation-terminated (001) face of InP under Al₂O₃ (started beside O175)", "note": "In HSE06 these atoms have left their sites in the clean stack, by up to 1.5 Å: in charge +2, In7. The energies and levels of such a charge include that rearrangement. In HSE06's charge +1 the stack has rebonded well beyond the defect, and an atom over 5 Å away has moved by over 1 Å. Its energy and levels include that rearrangement. In HSE06's charge +2 and +1 the atoms that have moved or rebonded reach nearly or right across the cell, so that form may need its own periodic images. ", "HSE06": -1.78, "HISS": -2.06, "r²SCAN": -1.86}, {"member": "1.3 Å into the InP from interface 2, the lower cation-terminated (001) face of InP under Al₂O₃ (started beside P14)", "note": "In charge 0, −1 and −2 the atoms ended in different forms in HSE06 and r²SCAN, so part of their difference is one of structure.", "HISS": -1.81, "r²SCAN": -1.75}, {"member": "5.5 Å into the InP from interface 2, the lower cation-terminated (001) face of InP under Al₂O₃ (started beside P25)", "HSE06": -1.32, "HISS": -1.5, "r²SCAN": -1.48}, {"member": "8.3 Å into the InP from interface 2, the lower cation-terminated (001) face of InP under Al₂O₃ (started beside P46)", "HSE06": -1.27, "HISS": -1.44, "r²SCAN": -1.43}]}, {"quantity": "the level 0/−2, in eV over the valence edge of InP", "methods_and_checks": ["Plane-wave PAW DFT, with waves that fade out about a cutoff of 510 eV and end at 561, the one k-point (¼, ¼, ¼) and 0.01 eV of Gaussian smearing. The meta-GGA r²SCAN and the screened hybrid HSE06 each relaxed all the atoms, at a fixed lattice. Each cell is a periodic stack of 200 to 350 atoms or so, and a charge's images are corrected for in a model of layered dielectrics. Each charge has the lowest form that a search found near that site with the charge kept at the defect. Where a level lies outside the stack's gap, one of its charges is only metastable, and may lie several eV over a form that gives its carrier to the bands. A layer's band edges are calculated apart, in the same functional on a k-mesh, and lined up by the potential at its inner atoms. They are the bulk material's, and lack a thin layer's confinement, though a monolayer's are those of the lone sheet. A crystal's have r²SCAN's shift from spin–orbit coupling, which nothing else has, and a glass's lie in the tails of its bands. Against 10 measured levels of dangling bonds at Si and SiC under SiO₂, HSE06 was 0.58 eV off on average (28% of the gap). That failed our check, as it did no better between like cases than predicting no change. On Si its +1/0 levels were on average 0.31 eV too low (28%), and its 0/−1 levels 0.13 eV too high (12%). On SiC those of a C adatom over a second-layer C, which may not be the measured centre, were 2.01 eV too high (62%). Against 46 measured levels of main-group defects in bulk crystals, placed in the middle of such stacks' channels, HSE06 gave a value for 43, and was 0.13 eV off on average (7% of the gap). That missed our marks, but beat predicting no change between like cases. Against 24 measured levels of transition metals placed likewise, HSE06 was 0.18 eV off on average (13% of the gap). That passed our check. Against 9 measured levels in insulators, which are less surely assigned, HSE06 gave a value for 7, and was 0.54 eV off on average (8% of the insulator's calculated gap), mostly too low. That missed our marks, but beat predicting no change between like cases. Against 36 measured valence offsets at insulators, HSE06 was 0.73 eV off on average (36% of their size), mostly too low. That missed our marks, but beat predicting no change between like cases. HSE06's isotropic hyperfine couplings were a median of 22% from 9 measured ones. That missed our marks, but beat predicting no change between like cases. On Al₂O₃ on In-terminated InP(001): The disorder of so small a cell leaves a built-in field of about 0.5 V/nm in the film, in HSE06, which shifts its levels with depth."], "members": [{"member": "in charge 0, 5.8 Å into the amorphous Al₂O₃ from interface 1, the upper cation-terminated (001) face of InP under Al₂O₃; in charge −2, 5.9 Å into the amorphous Al₂O₃ from interface 1, the upper cation-terminated (001) face of InP under Al₂O₃ (started beside O255)", "note": "Its own record counts from the other face of InP, whose edge differs by -0.17 eV in HSE06. In HSE06's charge −2 the stack has rebonded well beyond the defect, and an atom over 5 Å away has moved by over 1 Å. Its energy and levels include that rearrangement. A cell of twice the area moves HSE06's energy of charge −2 by +0.26 eV, so the values aren't converged to better than that.", "HSE06": -0.35, "HISS": -0.21, "TASK": -0.97, "r²SCAN": -0.74}, {"member": "in charge 0, 0.4 Å into the InP from interface 2, the lower cation-terminated (001) face of InP under Al₂O₃; in charge −2, 0.3 Å into the InP from interface 2, the lower cation-terminated (001) face of InP under Al₂O₃ (started beside O124)", "note": "In HSE06 these atoms have left their sites in the clean stack, by up to 2.2 Å: in charge +2, +1 and 0, P10. The energies and levels of such a charge include that rearrangement. In HSE06's charge +2, +1 and 0 the added atom has pushed one of the stack's own over 2 Å away. The place given is the added atom's, and the trap may lie several Å from it. In HSE06's charge +2, +1 and 0 the atoms that have moved or rebonded reach nearly or right across the cell, so that form may need its own periodic images. ", "HSE06": 1.61, "r²SCAN": 1.31}, {"member": "in charge 0, 0.9 Å into the InP from interface 2, the lower cation-terminated (001) face of InP under Al₂O₃; in charge −2, 1.0 Å into the InP from interface 2, the lower cation-terminated (001) face of InP under Al₂O₃ (started beside O128)", "note": "In a cell of twice the area, charge −2 didn't stay at the defect or gave no result, so it may be bound only by the small cell.", "HISS": 2.24, "TASK": 1.89}, {"member": "in charge 0, 1.0 Å into the InP from interface 2, the lower cation-terminated (001) face of InP under Al₂O₃; in charge −2, 1.0 Å into the InP from interface 2, the lower cation-terminated (001) face of InP under Al₂O₃ (started beside O175)", "note": "In HSE06 these atoms have left their sites in the clean stack, by up to 1.5 Å: in charge +2, In7. The energies and levels of such a charge include that rearrangement. In HSE06's charge +1 the stack has rebonded well beyond the defect, and an atom over 5 Å away has moved by over 1 Å. Its energy and levels include that rearrangement. In HSE06's charge +2 and +1 the atoms that have moved or rebonded reach nearly or right across the cell, so that form may need its own periodic images. "}]}, {"quantity": "the formation energy of charge −2, in eV, with atoms exchanged with their elements and the Fermi level at the valence edge of InP", "methods_and_checks": ["Plane-wave PAW DFT, with waves that fade out about a cutoff of 510 eV and end at 561, the one k-point (¼, ¼, ¼) and 0.01 eV of Gaussian smearing. The meta-GGA r²SCAN and the screened hybrid HSE06 each relaxed all the atoms, at a fixed lattice. Each cell is a periodic stack of 200 to 350 atoms or so, and a charge's images are corrected for in a model of layered dielectrics. Each charge has the lowest form that a search found near that site with the charge kept at the defect. Where a level lies outside the stack's gap, one of its charges is only metastable, and may lie several eV over a form that gives its carrier to the bands. A layer's band edges are calculated apart, in the same functional on a k-mesh, and lined up by the potential at its inner atoms. They are the bulk material's, and lack a thin layer's confinement, though a monolayer's are those of the lone sheet. A crystal's have r²SCAN's shift from spin–orbit coupling, which nothing else has, and a glass's lie in the tails of its bands. Against 10 measured levels of dangling bonds at Si and SiC under SiO₂, HSE06 was 0.58 eV off on average (28% of the gap). That failed our check, as it did no better between like cases than predicting no change. On Si its +1/0 levels were on average 0.31 eV too low (28%), and its 0/−1 levels 0.13 eV too high (12%). On SiC those of a C adatom over a second-layer C, which may not be the measured centre, were 2.01 eV too high (62%). Against 46 measured levels of main-group defects in bulk crystals, placed in the middle of such stacks' channels, HSE06 gave a value for 43, and was 0.13 eV off on average (7% of the gap). That missed our marks, but beat predicting no change between like cases. Against 24 measured levels of transition metals placed likewise, HSE06 was 0.18 eV off on average (13% of the gap). That passed our check. Against 9 measured levels in insulators, which are less surely assigned, HSE06 gave a value for 7, and was 0.54 eV off on average (8% of the insulator's calculated gap), mostly too low. That missed our marks, but beat predicting no change between like cases. Against 36 measured valence offsets at insulators, HSE06 was 0.73 eV off on average (36% of their size), mostly too low. That missed our marks, but beat predicting no change between like cases. HSE06's isotropic hyperfine couplings were a median of 22% from 9 measured ones. That missed our marks, but beat predicting no change between like cases. On Al₂O₃ on In-terminated InP(001): The disorder of so small a cell leaves a built-in field of about 0.5 V/nm in the film, in HSE06, which shifts its levels with depth."], "members": [{"member": "5.9 Å into the amorphous Al₂O₃ from interface 1, the upper cation-terminated (001) face of InP under Al₂O₃ (started beside O255)", "note": "Its own record counts from the other face of InP, whose edge differs by -0.17 eV in HSE06. In HSE06's charge −2 the stack has rebonded well beyond the defect, and an atom over 5 Å away has moved by over 1 Å. Its energy and levels include that rearrangement. A cell of twice the area moves HSE06's energy of charge −2 by +0.26 eV, so the values aren't converged to better than that.", "HSE06": 0.33, "HISS": 0.59, "r²SCAN": -0.53}, {"member": "0.3 Å into the InP from interface 2, the lower cation-terminated (001) face of InP under Al₂O₃ (started beside O124)", "note": "In HSE06 these atoms have left their sites in the clean stack, by up to 2.2 Å: in charge +2, +1 and 0, P10. The energies and levels of such a charge include that rearrangement. In HSE06's charge +2, +1 and 0 the added atom has pushed one of the stack's own over 2 Å away. The place given is the added atom's, and the trap may lie several Å from it. In HSE06's charge +2, +1 and 0 the atoms that have moved or rebonded reach nearly or right across the cell, so that form may need its own periodic images. ", "HISS": 1.95, "r²SCAN": 0.81}, {"member": "1.0 Å into the InP from interface 2, the lower cation-terminated (001) face of InP under Al₂O₃ (started beside O175)", "note": "In HSE06 these atoms have left their sites in the clean stack, by up to 1.5 Å: in charge +2, In7. The energies and levels of such a charge include that rearrangement. In HSE06's charge +1 the stack has rebonded well beyond the defect, and an atom over 5 Å away has moved by over 1 Å. Its energy and levels include that rearrangement. In HSE06's charge +2 and +1 the atoms that have moved or rebonded reach nearly or right across the cell, so that form may need its own periodic images. "}, {"member": "1.0 Å into the InP from interface 2, the lower cation-terminated (001) face of InP under Al₂O₃ (started beside O128)", "note": "In a cell of twice the area, charge −2 didn't stay at the defect or gave no result, so it may be bound only by the small cell.", "HSE06": 2.27, "HISS": 2.64, "r²SCAN": 1.51}, {"member": "2.9 Å into the InP from interface 2, the lower cation-terminated (001) face of InP under Al₂O₃ (started beside P14)", "note": "In charge 0, −1 and −2 the atoms ended in different forms in HSE06 and r²SCAN, so part of their difference is one of structure.", "HSE06": 2.32, "HISS": 2.73}]}, {"quantity": "the formation energy of charge −1, in eV, with atoms exchanged with their elements and the Fermi level at the valence edge of InP", "methods_and_checks": ["Plane-wave PAW DFT, with waves that fade out about a cutoff of 510 eV and end at 561, the one k-point (¼, ¼, ¼) and 0.01 eV of Gaussian smearing. The meta-GGA r²SCAN and the screened hybrid HSE06 each relaxed all the atoms, at a fixed lattice. Each cell is a periodic stack of 200 to 350 atoms or so, and a charge's images are corrected for in a model of layered dielectrics. Each charge has the lowest form that a search found near that site with the charge kept at the defect. Where a level lies outside the stack's gap, one of its charges is only metastable, and may lie several eV over a form that gives its carrier to the bands. A layer's band edges are calculated apart, in the same functional on a k-mesh, and lined up by the potential at its inner atoms. They are the bulk material's, and lack a thin layer's confinement, though a monolayer's are those of the lone sheet. A crystal's have r²SCAN's shift from spin–orbit coupling, which nothing else has, and a glass's lie in the tails of its bands. Against 10 measured levels of dangling bonds at Si and SiC under SiO₂, HSE06 was 0.58 eV off on average (28% of the gap). That failed our check, as it did no better between like cases than predicting no change. On Si its +1/0 levels were on average 0.31 eV too low (28%), and its 0/−1 levels 0.13 eV too high (12%). On SiC those of a C adatom over a second-layer C, which may not be the measured centre, were 2.01 eV too high (62%). Against 46 measured levels of main-group defects in bulk crystals, placed in the middle of such stacks' channels, HSE06 gave a value for 43, and was 0.13 eV off on average (7% of the gap). That missed our marks, but beat predicting no change between like cases. Against 24 measured levels of transition metals placed likewise, HSE06 was 0.18 eV off on average (13% of the gap). That passed our check. Against 9 measured levels in insulators, which are less surely assigned, HSE06 gave a value for 7, and was 0.54 eV off on average (8% of the insulator's calculated gap), mostly too low. That missed our marks, but beat predicting no change between like cases. Against 36 measured valence offsets at insulators, HSE06 was 0.73 eV off on average (36% of their size), mostly too low. That missed our marks, but beat predicting no change between like cases. HSE06's isotropic hyperfine couplings were a median of 22% from 9 measured ones. That missed our marks, but beat predicting no change between like cases. On Al₂O₃ on In-terminated InP(001): The disorder of so small a cell leaves a built-in field of about 0.5 V/nm in the film, in HSE06, which shifts its levels with depth."], "members": [{"member": "0.1 Å into the InP from interface 2, the lower cation-terminated (001) face of InP under Al₂O₃ (started beside O128)", "note": "In a cell of twice the area, charge −2 didn't stay at the defect or gave no result, so it may be bound only by the small cell.", "HSE06": 1.66, "HISS": 1.86, "r²SCAN": 1.01}, {"member": "0.1 Å into the InP from interface 2, the lower cation-terminated (001) face of InP under Al₂O₃ (started beside O124)", "note": "In HSE06 these atoms have left their sites in the clean stack, by up to 2.2 Å: in charge +2, +1 and 0, P10. The energies and levels of such a charge include that rearrangement. In HSE06's charge +2, +1 and 0 the added atom has pushed one of the stack's own over 2 Å away. The place given is the added atom's, and the trap may lie several Å from it. In HSE06's charge +2, +1 and 0 the atoms that have moved or rebonded reach nearly or right across the cell, so that form may need its own periodic images. "}, {"member": "1.0 Å into the InP from interface 2, the lower cation-terminated (001) face of InP under Al₂O₃ (started beside O175)", "note": "In HSE06 these atoms have left their sites in the clean stack, by up to 1.5 Å: in charge +2, In7. The energies and levels of such a charge include that rearrangement. In HSE06's charge +1 the stack has rebonded well beyond the defect, and an atom over 5 Å away has moved by over 1 Å. Its energy and levels include that rearrangement. In HSE06's charge +2 and +1 the atoms that have moved or rebonded reach nearly or right across the cell, so that form may need its own periodic images. ", "HSE06": 0.21, "HISS": 0.29, "r²SCAN": -0.25}, {"member": "2.6 Å into the InP from interface 2, the lower cation-terminated (001) face of InP under Al₂O₃ (started beside P14)", "note": "In charge 0, −1 and −2 the atoms ended in different forms in HSE06 and r²SCAN, so part of their difference is one of structure.", "HSE06": 0.33, "HISS": 0.44}]}, {"quantity": "the level −1/−2, in eV over the valence edge of InP", "methods_and_checks": ["Plane-wave PAW DFT, with waves that fade out about a cutoff of 510 eV and end at 561, the one k-point (¼, ¼, ¼) and 0.01 eV of Gaussian smearing. The meta-GGA r²SCAN and the screened hybrid HSE06 each relaxed all the atoms, at a fixed lattice. Each cell is a periodic stack of 200 to 350 atoms or so, and a charge's images are corrected for in a model of layered dielectrics. Each charge has the lowest form that a search found near that site with the charge kept at the defect. Where a level lies outside the stack's gap, one of its charges is only metastable, and may lie several eV over a form that gives its carrier to the bands. A layer's band edges are calculated apart, in the same functional on a k-mesh, and lined up by the potential at its inner atoms. They are the bulk material's, and lack a thin layer's confinement, though a monolayer's are those of the lone sheet. A crystal's have r²SCAN's shift from spin–orbit coupling, which nothing else has, and a glass's lie in the tails of its bands. Against 10 measured levels of dangling bonds at Si and SiC under SiO₂, HSE06 was 0.58 eV off on average (28% of the gap). That failed our check, as it did no better between like cases than predicting no change. On Si its +1/0 levels were on average 0.31 eV too low (28%), and its 0/−1 levels 0.13 eV too high (12%). On SiC those of a C adatom over a second-layer C, which may not be the measured centre, were 2.01 eV too high (62%). Against 46 measured levels of main-group defects in bulk crystals, placed in the middle of such stacks' channels, HSE06 gave a value for 43, and was 0.13 eV off on average (7% of the gap). That missed our marks, but beat predicting no change between like cases. Against 24 measured levels of transition metals placed likewise, HSE06 was 0.18 eV off on average (13% of the gap). That passed our check. Against 9 measured levels in insulators, which are less surely assigned, HSE06 gave a value for 7, and was 0.54 eV off on average (8% of the insulator's calculated gap), mostly too low. That missed our marks, but beat predicting no change between like cases. Against 36 measured valence offsets at insulators, HSE06 was 0.73 eV off on average (36% of their size), mostly too low. That missed our marks, but beat predicting no change between like cases. HSE06's isotropic hyperfine couplings were a median of 22% from 9 measured ones. That missed our marks, but beat predicting no change between like cases. On Al₂O₃ on In-terminated InP(001): The disorder of so small a cell leaves a built-in field of about 0.5 V/nm in the film, in HSE06, which shifts its levels with depth."], "members": [{"member": "in charge −1, 0.1 Å into the InP from interface 2, the lower cation-terminated (001) face of InP under Al₂O₃; in charge −2, 0.3 Å into the InP from interface 2, the lower cation-terminated (001) face of InP under Al₂O₃ (started beside O124)", "note": "In HSE06 these two charges are never the lowest together. In HSE06 these atoms have left their sites in the clean stack, by up to 2.2 Å: in charge +2, +1 and 0, P10. The energies and levels of such a charge include that rearrangement. In HSE06's charge +2, +1 and 0 the added atom has pushed one of the stack's own over 2 Å away. The place given is the added atom's, and the trap may lie several Å from it. In HSE06's charge +2, +1 and 0 the atoms that have moved or rebonded reach nearly or right across the cell, so that form may need its own periodic images. ", "TASK": 0.0}, {"member": "in charge −1, 0.1 Å into the InP from interface 2, the lower cation-terminated (001) face of InP under Al₂O₃; in charge −2, 1.0 Å into the InP from interface 2, the lower cation-terminated (001) face of InP under Al₂O₃ (started beside O128)", "note": "In HSE06 these two charges are never the lowest together. In a cell of twice the area, charge −2 didn't stay at the defect or gave no result, so it may be bound only by the small cell.", "HSE06": 0.61, "HISS": 0.78, "TASK": 0.81, "r²SCAN": 0.51}, {"member": "in charge −1, 1.0 Å into the InP from interface 2, the lower cation-terminated (001) face of InP under Al₂O₃; in charge −2, 1.0 Å into the InP from interface 2, the lower cation-terminated (001) face of InP under Al₂O₃ (started beside O175)", "note": "In HSE06 these two charges are never the lowest together. In HSE06 these atoms have left their sites in the clean stack, by up to 1.5 Å: in charge +2, In7. The energies and levels of such a charge include that rearrangement. In HSE06's charge +1 the stack has rebonded well beyond the defect, and an atom over 5 Å away has moved by over 1 Å. Its energy and levels include that rearrangement. In HSE06's charge +2 and +1 the atoms that have moved or rebonded reach nearly or right across the cell, so that form may need its own periodic images. "}, {"member": "in charge −1, 2.6 Å into the InP from interface 2, the lower cation-terminated (001) face of InP under Al₂O₃; in charge −2, 2.9 Å into the InP from interface 2, the lower cation-terminated (001) face of InP under Al₂O₃ (started beside P14)", "note": "In charge 0, −1 and −2 the atoms ended in different forms in HSE06 and r²SCAN, so part of their difference is one of structure.", "HSE06": 1.99, "HISS": 2.29, "TASK": 1.97, "r²SCAN": 0.35}]}, {"quantity": "the level 0/−1, in eV over the valence edge of InP", "methods_and_checks": ["Plane-wave PAW DFT, with waves that fade out about a cutoff of 510 eV and end at 561, the one k-point (¼, ¼, ¼) and 0.01 eV of Gaussian smearing. The meta-GGA r²SCAN and the screened hybrid HSE06 each relaxed all the atoms, at a fixed lattice. Each cell is a periodic stack of 200 to 350 atoms or so, and a charge's images are corrected for in a model of layered dielectrics. Each charge has the lowest form that a search found near that site with the charge kept at the defect. Where a level lies outside the stack's gap, one of its charges is only metastable, and may lie several eV over a form that gives its carrier to the bands. A layer's band edges are calculated apart, in the same functional on a k-mesh, and lined up by the potential at its inner atoms. They are the bulk material's, and lack a thin layer's confinement, though a monolayer's are those of the lone sheet. A crystal's have r²SCAN's shift from spin–orbit coupling, which nothing else has, and a glass's lie in the tails of its bands. Against 10 measured levels of dangling bonds at Si and SiC under SiO₂, HSE06 was 0.58 eV off on average (28% of the gap). That failed our check, as it did no better between like cases than predicting no change. On Si its +1/0 levels were on average 0.31 eV too low (28%), and its 0/−1 levels 0.13 eV too high (12%). On SiC those of a C adatom over a second-layer C, which may not be the measured centre, were 2.01 eV too high (62%). Against 46 measured levels of main-group defects in bulk crystals, placed in the middle of such stacks' channels, HSE06 gave a value for 43, and was 0.13 eV off on average (7% of the gap). That missed our marks, but beat predicting no change between like cases. Against 24 measured levels of transition metals placed likewise, HSE06 was 0.18 eV off on average (13% of the gap). That passed our check. Against 9 measured levels in insulators, which are less surely assigned, HSE06 gave a value for 7, and was 0.54 eV off on average (8% of the insulator's calculated gap), mostly too low. That missed our marks, but beat predicting no change between like cases. Against 36 measured valence offsets at insulators, HSE06 was 0.73 eV off on average (36% of their size), mostly too low. That missed our marks, but beat predicting no change between like cases. HSE06's isotropic hyperfine couplings were a median of 22% from 9 measured ones. That missed our marks, but beat predicting no change between like cases. On Al₂O₃ on In-terminated InP(001): The disorder of so small a cell leaves a built-in field of about 0.5 V/nm in the film, in HSE06, which shifts its levels with depth."], "members": [{"member": "in charge 0, 0.4 Å into the InP from interface 2, the lower cation-terminated (001) face of InP under Al₂O₃; in charge −1, 0.1 Å into the InP from interface 2, the lower cation-terminated (001) face of InP under Al₂O₃ (started beside O124)", "note": "In HSE06 these two charges are never the lowest together. In HSE06 these atoms have left their sites in the clean stack, by up to 2.2 Å: in charge +2, +1 and 0, P10. The energies and levels of such a charge include that rearrangement. In HSE06's charge +2, +1 and 0 the added atom has pushed one of the stack's own over 2 Å away. The place given is the added atom's, and the trap may lie several Å from it. In HSE06's charge +2, +1 and 0 the atoms that have moved or rebonded reach nearly or right across the cell, so that form may need its own periodic images. "}, {"member": "in charge 0, 0.9 Å into the InP from interface 2, the lower cation-terminated (001) face of InP under Al₂O₃; in charge −1, 0.1 Å into the InP from interface 2, the lower cation-terminated (001) face of InP under Al₂O₃ (started beside O128)", "note": "In HSE06 these two charges are never the lowest together. In a cell of twice the area, charge −2 didn't stay at the defect or gave no result, so it may be bound only by the small cell.", "HSE06": 3.25, "HISS": 3.7, "TASK": 2.97, "r²SCAN": 2.69}, {"member": "in charge 0, 1.0 Å into the InP from interface 2, the lower cation-terminated (001) face of InP under Al₂O₃; in charge −1, 1.0 Å into the InP from interface 2, the lower cation-terminated (001) face of InP under Al₂O₃ (started beside O175)", "note": "In HSE06 these two charges are never the lowest together. In HSE06 these atoms have left their sites in the clean stack, by up to 1.5 Å: in charge +2, In7. The energies and levels of such a charge include that rearrangement. In HSE06's charge +1 the stack has rebonded well beyond the defect, and an atom over 5 Å away has moved by over 1 Å. Its energy and levels include that rearrangement. In HSE06's charge +2 and +1 the atoms that have moved or rebonded reach nearly or right across the cell, so that form may need its own periodic images. ", "HSE06": 1.99, "HISS": 2.35, "TASK": 1.89, "r²SCAN": 1.61}, {"member": "in charge 0, 1.3 Å into the InP from interface 2, the lower cation-terminated (001) face of InP under Al₂O₃; in charge −1, 2.6 Å into the InP from interface 2, the lower cation-terminated (001) face of InP under Al₂O₃ (started beside P14)", "note": "In charge 0, −1 and −2 the atoms ended in different forms in HSE06 and r²SCAN, so part of their difference is one of structure."}]}, {"quantity": "the level +1/0, in eV over the valence edge of InP", "methods_and_checks": ["Plane-wave PAW DFT, with waves that fade out about a cutoff of 510 eV and end at 561, the one k-point (¼, ¼, ¼) and 0.01 eV of Gaussian smearing. The meta-GGA r²SCAN and the screened hybrid HSE06 each relaxed all the atoms, at a fixed lattice. Each cell is a periodic stack of 200 to 350 atoms or so, and a charge's images are corrected for in a model of layered dielectrics. Each charge has the lowest form that a search found near that site with the charge kept at the defect. Where a level lies outside the stack's gap, one of its charges is only metastable, and may lie several eV over a form that gives its carrier to the bands. A layer's band edges are calculated apart, in the same functional on a k-mesh, and lined up by the potential at its inner atoms. They are the bulk material's, and lack a thin layer's confinement, though a monolayer's are those of the lone sheet. A crystal's have r²SCAN's shift from spin–orbit coupling, which nothing else has, and a glass's lie in the tails of its bands. Against 10 measured levels of dangling bonds at Si and SiC under SiO₂, HSE06 was 0.58 eV off on average (28% of the gap). That failed our check, as it did no better between like cases than predicting no change. On Si its +1/0 levels were on average 0.31 eV too low (28%), and its 0/−1 levels 0.13 eV too high (12%). On SiC those of a C adatom over a second-layer C, which may not be the measured centre, were 2.01 eV too high (62%). Against 46 measured levels of main-group defects in bulk crystals, placed in the middle of such stacks' channels, HSE06 gave a value for 43, and was 0.13 eV off on average (7% of the gap). That missed our marks, but beat predicting no change between like cases. Against 24 measured levels of transition metals placed likewise, HSE06 was 0.18 eV off on average (13% of the gap). That passed our check. Against 9 measured levels in insulators, which are less surely assigned, HSE06 gave a value for 7, and was 0.54 eV off on average (8% of the insulator's calculated gap), mostly too low. That missed our marks, but beat predicting no change between like cases. Against 36 measured valence offsets at insulators, HSE06 was 0.73 eV off on average (36% of their size), mostly too low. That missed our marks, but beat predicting no change between like cases. HSE06's isotropic hyperfine couplings were a median of 22% from 9 measured ones. That missed our marks, but beat predicting no change between like cases. On Al₂O₃ on In-terminated InP(001): The disorder of so small a cell leaves a built-in field of about 0.5 V/nm in the film, in HSE06, which shifts its levels with depth."], "members": [{"member": "in charge +1, 0.5 Å into the InP from interface 2, the lower cation-terminated (001) face of InP under Al₂O₃; in charge 0, 0.4 Å into the InP from interface 2, the lower cation-terminated (001) face of InP under Al₂O₃ (started beside O124)", "note": "In HSE06 these two charges are never the lowest together. In HSE06 these atoms have left their sites in the clean stack, by up to 2.2 Å: in charge +2, +1 and 0, P10. The energies and levels of such a charge include that rearrangement. In HSE06's charge +2, +1 and 0 the added atom has pushed one of the stack's own over 2 Å away. The place given is the added atom's, and the trap may lie several Å from it. In HSE06's charge +2, +1 and 0 the atoms that have moved or rebonded reach nearly or right across the cell, so that form may need its own periodic images. ", "HISS": 0.8, "r²SCAN": 0.35}, {"member": "in charge +1, 1.0 Å into the InP from interface 2, the lower cation-terminated (001) face of InP under Al₂O₃; in charge 0, 0.9 Å into the InP from interface 2, the lower cation-terminated (001) face of InP under Al₂O₃ (started beside O128)", "note": "In a cell of twice the area, charge −2 didn't stay at the defect or gave no result, so it may be bound only by the small cell.", "HSE06": -0.22, "HISS": -0.24}, {"member": "in charge +1, 1.2 Å into the InP from interface 2, the lower cation-terminated (001) face of InP under Al₂O₃; in charge 0, 1.0 Å into the InP from interface 2, the lower cation-terminated (001) face of InP under Al₂O₃ (started beside O175)", "note": "In HSE06 these two charges are never the lowest together. In HSE06 these atoms have left their sites in the clean stack, by up to 1.5 Å: in charge +2, In7. The energies and levels of such a charge include that rearrangement. In HSE06's charge +1 the stack has rebonded well beyond the defect, and an atom over 5 Å away has moved by over 1 Å. Its energy and levels include that rearrangement. In HSE06's charge +2 and +1 the atoms that have moved or rebonded reach nearly or right across the cell, so that form may need its own periodic images. ", "HSE06": 0.26, "TASK": -0.26}, {"member": "in charge +1, 2.4 Å into the InP from interface 2, the lower cation-terminated (001) face of InP under Al₂O₃; in charge 0, 1.3 Å into the InP from interface 2, the lower cation-terminated (001) face of InP under Al₂O₃ (started beside P14)", "note": "In HSE06 these two charges are never the lowest together. In charge 0, −1 and −2 the atoms ended in different forms in HSE06 and r²SCAN, so part of their difference is one of structure.", "HSE06": 1.06, "HISS": 1.19, "TASK": 0.48, "r²SCAN": 0.72}, {"member": "in charge +1, 5.8 Å into the InP from interface 2, the lower cation-terminated (001) face of InP under Al₂O₃; in charge 0, 5.5 Å into the InP from interface 2, the lower cation-terminated (001) face of InP under Al₂O₃ (started beside P25)", "HSE06": -0.2, "TASK": -0.38}, {"member": "in charge +1, 8.8 Å into the InP from interface 2, the lower cation-terminated (001) face of InP under Al₂O₃; in charge 0, 8.3 Å into the InP from interface 2, the lower cation-terminated (001) face of InP under Al₂O₃ (started beside P46)", "HISS": -0.08, "TASK": -0.31}]}, {"quantity": "the level +2/0, in eV over the valence edge of InP", "methods_and_checks": ["Plane-wave PAW DFT, with waves that fade out about a cutoff of 510 eV and end at 561, the one k-point (¼, ¼, ¼) and 0.01 eV of Gaussian smearing. The meta-GGA r²SCAN and the screened hybrid HSE06 each relaxed all the atoms, at a fixed lattice. Each cell is a periodic stack of 200 to 350 atoms or so, and a charge's images are corrected for in a model of layered dielectrics. Each charge has the lowest form that a search found near that site with the charge kept at the defect. Where a level lies outside the stack's gap, one of its charges is only metastable, and may lie several eV over a form that gives its carrier to the bands. A layer's band edges are calculated apart, in the same functional on a k-mesh, and lined up by the potential at its inner atoms. They are the bulk material's, and lack a thin layer's confinement, though a monolayer's are those of the lone sheet. A crystal's have r²SCAN's shift from spin–orbit coupling, which nothing else has, and a glass's lie in the tails of its bands. Against 10 measured levels of dangling bonds at Si and SiC under SiO₂, HSE06 was 0.58 eV off on average (28% of the gap). That failed our check, as it did no better between like cases than predicting no change. On Si its +1/0 levels were on average 0.31 eV too low (28%), and its 0/−1 levels 0.13 eV too high (12%). On SiC those of a C adatom over a second-layer C, which may not be the measured centre, were 2.01 eV too high (62%). Against 46 measured levels of main-group defects in bulk crystals, placed in the middle of such stacks' channels, HSE06 gave a value for 43, and was 0.13 eV off on average (7% of the gap). That missed our marks, but beat predicting no change between like cases. Against 24 measured levels of transition metals placed likewise, HSE06 was 0.18 eV off on average (13% of the gap). That passed our check. Against 9 measured levels in insulators, which are less surely assigned, HSE06 gave a value for 7, and was 0.54 eV off on average (8% of the insulator's calculated gap), mostly too low. That missed our marks, but beat predicting no change between like cases. Against 36 measured valence offsets at insulators, HSE06 was 0.73 eV off on average (36% of their size), mostly too low. That missed our marks, but beat predicting no change between like cases. HSE06's isotropic hyperfine couplings were a median of 22% from 9 measured ones. That missed our marks, but beat predicting no change between like cases. On Al₂O₃ on In-terminated InP(001): The disorder of so small a cell leaves a built-in field of about 0.5 V/nm in the film, in HSE06, which shifts its levels with depth."], "members": [{"member": "in charge +2, 0.5 Å into the InP from interface 2, the lower cation-terminated (001) face of InP under Al₂O₃; in charge 0, 0.4 Å into the InP from interface 2, the lower cation-terminated (001) face of InP under Al₂O₃ (started beside O124)", "note": "In HSE06 these atoms have left their sites in the clean stack, by up to 2.2 Å: in charge +2, +1 and 0, P10. The energies and levels of such a charge include that rearrangement. In HSE06's charge +2, +1 and 0 the added atom has pushed one of the stack's own over 2 Å away. The place given is the added atom's, and the trap may lie several Å from it. In HSE06's charge +2, +1 and 0 the atoms that have moved or rebonded reach nearly or right across the cell, so that form may need its own periodic images. ", "HSE06": 0.79, "r²SCAN": 0.49}, {"member": "in charge +2, 1.1 Å into the InP from interface 2, the lower cation-terminated (001) face of InP under Al₂O₃; in charge 0, 1.0 Å into the InP from interface 2, the lower cation-terminated (001) face of InP under Al₂O₃ (started beside O175)", "note": "In HSE06 these atoms have left their sites in the clean stack, by up to 1.5 Å: in charge +2, In7. The energies and levels of such a charge include that rearrangement. In HSE06's charge +1 the stack has rebonded well beyond the defect, and an atom over 5 Å away has moved by over 1 Å. Its energy and levels include that rearrangement. In HSE06's charge +2 and +1 the atoms that have moved or rebonded reach nearly or right across the cell, so that form may need its own periodic images. ", "HSE06": 0.9, "HISS": 1.02, "TASK": 0.54, "r²SCAN": 0.67}, {"member": "in charge +2, 2.5 Å into the InP from interface 2, the lower cation-terminated (001) face of InP under Al₂O₃; in charge 0, 1.3 Å into the InP from interface 2, the lower cation-terminated (001) face of InP under Al₂O₃ (started beside P14)", "note": "In charge 0, −1 and −2 the atoms ended in different forms in HSE06 and r²SCAN, so part of their difference is one of structure.", "HISS": 1.36, "TASK": 0.86, "r²SCAN": 0.9}]}, {"quantity": "the formation energy of charge +1, in eV, with atoms exchanged with their elements and the Fermi level at the valence edge of InP", "methods_and_checks": ["Plane-wave PAW DFT, with waves that fade out about a cutoff of 510 eV and end at 561, the one k-point (¼, ¼, ¼) and 0.01 eV of Gaussian smearing. The meta-GGA r²SCAN and the screened hybrid HSE06 each relaxed all the atoms, at a fixed lattice. Each cell is a periodic stack of 200 to 350 atoms or so, and a charge's images are corrected for in a model of layered dielectrics. Each charge has the lowest form that a search found near that site with the charge kept at the defect. Where a level lies outside the stack's gap, one of its charges is only metastable, and may lie several eV over a form that gives its carrier to the bands. A layer's band edges are calculated apart, in the same functional on a k-mesh, and lined up by the potential at its inner atoms. They are the bulk material's, and lack a thin layer's confinement, though a monolayer's are those of the lone sheet. A crystal's have r²SCAN's shift from spin–orbit coupling, which nothing else has, and a glass's lie in the tails of its bands. Against 10 measured levels of dangling bonds at Si and SiC under SiO₂, HSE06 was 0.58 eV off on average (28% of the gap). That failed our check, as it did no better between like cases than predicting no change. On Si its +1/0 levels were on average 0.31 eV too low (28%), and its 0/−1 levels 0.13 eV too high (12%). On SiC those of a C adatom over a second-layer C, which may not be the measured centre, were 2.01 eV too high (62%). Against 46 measured levels of main-group defects in bulk crystals, placed in the middle of such stacks' channels, HSE06 gave a value for 43, and was 0.13 eV off on average (7% of the gap). That missed our marks, but beat predicting no change between like cases. Against 24 measured levels of transition metals placed likewise, HSE06 was 0.18 eV off on average (13% of the gap). That passed our check. Against 9 measured levels in insulators, which are less surely assigned, HSE06 gave a value for 7, and was 0.54 eV off on average (8% of the insulator's calculated gap), mostly too low. That missed our marks, but beat predicting no change between like cases. Against 36 measured valence offsets at insulators, HSE06 was 0.73 eV off on average (36% of their size), mostly too low. That missed our marks, but beat predicting no change between like cases. HSE06's isotropic hyperfine couplings were a median of 22% from 9 measured ones. That missed our marks, but beat predicting no change between like cases. On Al₂O₃ on In-terminated InP(001): The disorder of so small a cell leaves a built-in field of about 0.5 V/nm in the film, in HSE06, which shifts its levels with depth."], "members": [{"member": "0.5 Å into the InP from interface 2, the lower cation-terminated (001) face of InP under Al₂O₃ (started beside O124)", "note": "In HSE06 these atoms have left their sites in the clean stack, by up to 2.2 Å: in charge +2, +1 and 0, P10. The energies and levels of such a charge include that rearrangement. In HSE06's charge +2, +1 and 0 the added atom has pushed one of the stack's own over 2 Å away. The place given is the added atom's, and the trap may lie several Å from it. In HSE06's charge +2, +1 and 0 the atoms that have moved or rebonded reach nearly or right across the cell, so that form may need its own periodic images. ", "HSE06": -2.12, "HISS": -2.39, "r²SCAN": -2.15}, {"member": "1.0 Å into the InP from interface 2, the lower cation-terminated (001) face of InP under Al₂O₃ (started beside O128)", "note": "In a cell of twice the area, charge −2 didn't stay at the defect or gave no result, so it may be bound only by the small cell.", "HSE06": -1.37}, {"member": "1.2 Å into the InP from interface 2, the lower cation-terminated (001) face of InP under Al₂O₃ (started beside O175)", "note": "In HSE06 these atoms have left their sites in the clean stack, by up to 1.5 Å: in charge +2, In7. The energies and levels of such a charge include that rearrangement. In HSE06's charge +1 the stack has rebonded well beyond the defect, and an atom over 5 Å away has moved by over 1 Å. Its energy and levels include that rearrangement. In HSE06's charge +2 and +1 the atoms that have moved or rebonded reach nearly or right across the cell, so that form may need its own periodic images. ", "HSE06": -2.04, "HISS": -2.23, "r²SCAN": -1.99}, {"member": "2.4 Å into the InP from interface 2, the lower cation-terminated (001) face of InP under Al₂O₃ (started beside P14)", "note": "In charge 0, −1 and −2 the atoms ended in different forms in HSE06 and r²SCAN, so part of their difference is one of structure.", "HSE06": -2.65, "HISS": -2.99, "r²SCAN": -2.48}, {"member": "5.8 Å into the InP from interface 2, the lower cation-terminated (001) face of InP under Al₂O₃ (started beside P25)", "HSE06": -1.12, "HISS": -1.37}, {"member": "8.8 Å into the InP from interface 2, the lower cation-terminated (001) face of InP under Al₂O₃ (started beside P46)", "HSE06": -1.11, "HISS": -1.36}]}, {"quantity": "the level +2/+1, in eV over the valence edge of InP", "methods_and_checks": ["Plane-wave PAW DFT, with waves that fade out about a cutoff of 510 eV and end at 561, the one k-point (¼, ¼, ¼) and 0.01 eV of Gaussian smearing. The meta-GGA r²SCAN and the screened hybrid HSE06 each relaxed all the atoms, at a fixed lattice. Each cell is a periodic stack of 200 to 350 atoms or so, and a charge's images are corrected for in a model of layered dielectrics. Each charge has the lowest form that a search found near that site with the charge kept at the defect. Where a level lies outside the stack's gap, one of its charges is only metastable, and may lie several eV over a form that gives its carrier to the bands. A layer's band edges are calculated apart, in the same functional on a k-mesh, and lined up by the potential at its inner atoms. They are the bulk material's, and lack a thin layer's confinement, though a monolayer's are those of the lone sheet. A crystal's have r²SCAN's shift from spin–orbit coupling, which nothing else has, and a glass's lie in the tails of its bands. Against 10 measured levels of dangling bonds at Si and SiC under SiO₂, HSE06 was 0.58 eV off on average (28% of the gap). That failed our check, as it did no better between like cases than predicting no change. On Si its +1/0 levels were on average 0.31 eV too low (28%), and its 0/−1 levels 0.13 eV too high (12%). On SiC those of a C adatom over a second-layer C, which may not be the measured centre, were 2.01 eV too high (62%). Against 46 measured levels of main-group defects in bulk crystals, placed in the middle of such stacks' channels, HSE06 gave a value for 43, and was 0.13 eV off on average (7% of the gap). That missed our marks, but beat predicting no change between like cases. Against 24 measured levels of transition metals placed likewise, HSE06 was 0.18 eV off on average (13% of the gap). That passed our check. Against 9 measured levels in insulators, which are less surely assigned, HSE06 gave a value for 7, and was 0.54 eV off on average (8% of the insulator's calculated gap), mostly too low. That missed our marks, but beat predicting no change between like cases. Against 36 measured valence offsets at insulators, HSE06 was 0.73 eV off on average (36% of their size), mostly too low. That missed our marks, but beat predicting no change between like cases. HSE06's isotropic hyperfine couplings were a median of 22% from 9 measured ones. That missed our marks, but beat predicting no change between like cases. On Al₂O₃ on In-terminated InP(001): The disorder of so small a cell leaves a built-in field of about 0.5 V/nm in the film, in HSE06, which shifts its levels with depth."], "members": [{"member": "in charge +2, 0.5 Å into the InP from interface 2, the lower cation-terminated (001) face of InP under Al₂O₃; in charge +1, 0.5 Å into the InP from interface 2, the lower cation-terminated (001) face of InP under Al₂O₃ (started beside O124)", "note": "In HSE06 these two charges are never the lowest together. In HSE06 these atoms have left their sites in the clean stack, by up to 2.2 Å: in charge +2, +1 and 0, P10. The energies and levels of such a charge include that rearrangement. In HSE06's charge +2, +1 and 0 the added atom has pushed one of the stack's own over 2 Å away. The place given is the added atom's, and the trap may lie several Å from it. In HSE06's charge +2, +1 and 0 the atoms that have moved or rebonded reach nearly or right across the cell, so that form may need its own periodic images. ", "HSE06": 1.0}, {"member": "in charge +2, 1.1 Å into the InP from interface 2, the lower cation-terminated (001) face of InP under Al₂O₃; in charge +1, 1.2 Å into the InP from interface 2, the lower cation-terminated (001) face of InP under Al₂O₃ (started beside O175)", "note": "In HSE06 these two charges are never the lowest together. In HSE06 these atoms have left their sites in the clean stack, by up to 1.5 Å: in charge +2, In7. The energies and levels of such a charge include that rearrangement. In HSE06's charge +1 the stack has rebonded well beyond the defect, and an atom over 5 Å away has moved by over 1 Å. Its energy and levels include that rearrangement. In HSE06's charge +2 and +1 the atoms that have moved or rebonded reach nearly or right across the cell, so that form may need its own periodic images. ", "HSE06": 1.54}, {"member": "in charge +2, 2.5 Å into the InP from interface 2, the lower cation-terminated (001) face of InP under Al₂O₃; in charge +1, 2.4 Å into the InP from interface 2, the lower cation-terminated (001) face of InP under Al₂O₃ (started beside P14)", "note": "In HSE06 these two charges are never the lowest together. In charge 0, −1 and −2 the atoms ended in different forms in HSE06 and r²SCAN, so part of their difference is one of structure.", "HSE06": 1.35, "HISS": 1.54}]}, {"quantity": "the formation energy of charge +2, in eV, with atoms exchanged with their elements and the Fermi level at the valence edge of InP", "methods_and_checks": ["Plane-wave PAW DFT, with waves that fade out about a cutoff of 510 eV and end at 561, the one k-point (¼, ¼, ¼) and 0.01 eV of Gaussian smearing. The meta-GGA r²SCAN and the screened hybrid HSE06 each relaxed all the atoms, at a fixed lattice. Each cell is a periodic stack of 200 to 350 atoms or so, and a charge's images are corrected for in a model of layered dielectrics. Each charge has the lowest form that a search found near that site with the charge kept at the defect. Where a level lies outside the stack's gap, one of its charges is only metastable, and may lie several eV over a form that gives its carrier to the bands. A layer's band edges are calculated apart, in the same functional on a k-mesh, and lined up by the potential at its inner atoms. They are the bulk material's, and lack a thin layer's confinement, though a monolayer's are those of the lone sheet. A crystal's have r²SCAN's shift from spin–orbit coupling, which nothing else has, and a glass's lie in the tails of its bands. Against 10 measured levels of dangling bonds at Si and SiC under SiO₂, HSE06 was 0.58 eV off on average (28% of the gap). That failed our check, as it did no better between like cases than predicting no change. On Si its +1/0 levels were on average 0.31 eV too low (28%), and its 0/−1 levels 0.13 eV too high (12%). On SiC those of a C adatom over a second-layer C, which may not be the measured centre, were 2.01 eV too high (62%). Against 46 measured levels of main-group defects in bulk crystals, placed in the middle of such stacks' channels, HSE06 gave a value for 43, and was 0.13 eV off on average (7% of the gap). That missed our marks, but beat predicting no change between like cases. Against 24 measured levels of transition metals placed likewise, HSE06 was 0.18 eV off on average (13% of the gap). That passed our check. Against 9 measured levels in insulators, which are less surely assigned, HSE06 gave a value for 7, and was 0.54 eV off on average (8% of the insulator's calculated gap), mostly too low. That missed our marks, but beat predicting no change between like cases. Against 36 measured valence offsets at insulators, HSE06 was 0.73 eV off on average (36% of their size), mostly too low. That missed our marks, but beat predicting no change between like cases. HSE06's isotropic hyperfine couplings were a median of 22% from 9 measured ones. That missed our marks, but beat predicting no change between like cases. On Al₂O₃ on In-terminated InP(001): The disorder of so small a cell leaves a built-in field of about 0.5 V/nm in the film, in HSE06, which shifts its levels with depth."], "members": [{"member": "0.5 Å into the InP from interface 2, the lower cation-terminated (001) face of InP under Al₂O₃ (started beside O124)", "note": "In HSE06 these atoms have left their sites in the clean stack, by up to 2.2 Å: in charge +2, +1 and 0, P10. The energies and levels of such a charge include that rearrangement. In HSE06's charge +2, +1 and 0 the added atom has pushed one of the stack's own over 2 Å away. The place given is the added atom's, and the trap may lie several Å from it. In HSE06's charge +2, +1 and 0 the atoms that have moved or rebonded reach nearly or right across the cell, so that form may need its own periodic images. ", "HSE06": -3.11, "HISS": -3.65, "r²SCAN": -2.78}, {"member": "1.1 Å into the InP from interface 2, the lower cation-terminated (001) face of InP under Al₂O₃ (started beside O175)", "note": "In HSE06 these atoms have left their sites in the clean stack, by up to 1.5 Å: in charge +2, In7. The energies and levels of such a charge include that rearrangement. In HSE06's charge +1 the stack has rebonded well beyond the defect, and an atom over 5 Å away has moved by over 1 Å. Its energy and levels include that rearrangement. In HSE06's charge +2 and +1 the atoms that have moved or rebonded reach nearly or right across the cell, so that form may need its own periodic images. ", "HSE06": -3.57, "HISS": -4.1, "r²SCAN": -3.2}, {"member": "2.5 Å into the InP from interface 2, the lower cation-terminated (001) face of InP under Al₂O₃ (started beside P14)", "note": "In charge 0, −1 and −2 the atoms ended in different forms in HSE06 and r²SCAN, so part of their difference is one of structure.", "HSE06": -4.0, "HISS": -4.53, "r²SCAN": -3.55}], "agreement": {"margin": 0.05, "all methods": {"on_each_member's_sign": {"agree": 3, "disagree": 0}, "on_each_pair's_order": {"agree": 3, "disagree": 0}}, "HISS against HSE06": {"on_each_member's_sign": {"agree": 3, "disagree": 0}, "on_each_pair's_order": {"agree": 3, "disagree": 0}, "mean_difference": -0.533, "mean_absolute_difference_as_percent_of_the_mean_size": 15.0, "mean_absolute_difference_in_changes_between_members_as_percent_of_their_mean_size": 1.1}, "r²SCAN against HSE06": {"on_each_member's_sign": {"agree": 3, "disagree": 0}, "on_each_pair's_order": {"agree": 3, "disagree": 0}, "mean_difference": 0.383, "mean_absolute_difference_as_percent_of_the_mean_size": 10.8, "mean_absolute_difference_in_changes_between_members_as_percent_of_their_mean_size": 13.5}}}]}